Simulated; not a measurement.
{"formula": "Hg2BrF3", "space_group": "C2/m", "property": "electric field gradients and quadrupole couplings", "method": {"name": "r²SCAN+rVV10", "program": "dft", "known_error": "These runs use's own PAW data, which differ from the ground state's."}, "notes": ["The gradients are for atoms at rest. Vzz is the tensor's principal value of largest size. A coupling is the size of eQVzz/h, for the isotope's tabulated quadrupole moment Q (Stone, IAEA, INDC(NDS)-0833, 2021). A site's number counts its element's sites in the structure's order.", "Spin–orbit coupling is left out, which can move the gradients at and beside Hg. In our tests it moved some heavy elements' by next to nothing, and Bi's in Bi₂Se₃ by over half.", "The remaining notes are on the crystal's structure and ground state.", "The gap of a halide in r²SCAN+rVV10 is typically 25 to 35% too narrow, by our tests."], "caution": "Some of these results are doubtful; see the notes after them.", "values": {"sites": {"Hg1": {"Vzz_1e21_V_per_m2": 2.22, "asymmetry": 0.64, "Vzz_axis": "along c (towards a neighbouring F)", "isotope": "201Hg", "quadrupole_coupling_size_MHz": 20.7, "highest_NQR_line_MHz": 11.0}, "Hg2": {"Vzz_1e21_V_per_m2": -29.9, "asymmetry": 0.11, "Vzz_axis": "towards a neighbouring F", "isotope": "201Hg", "quadrupole_coupling_size_MHz": 280, "highest_NQR_line_MHz": 140}, "Br": {"Vzz_1e21_V_per_m2": 32.0, "asymmetry": 0.93, "isotope": "79Br", "quadrupole_coupling_size_MHz": 239, "highest_NQR_line_MHz": 135}, "F1": {"Vzz_1e21_V_per_m2": 1.29, "asymmetry": 0.46}, "F2": {"Vzz_1e21_V_per_m2": -2.2, "asymmetry": 0.0}, "F3": {"Vzz_1e21_V_per_m2": 8.34, "asymmetry": 0.85}}}, "structure": {"cell": {"a": 12.984, "b": 4.03, "c": 8.659, "beta": 110.03}, "sites": [["Hg", "4i", 0.1135, 0, 0.3925], ["Hg", "4i", 0.3495, 0, 0.2052], ["Br", "4i", 0.145, 0, 0.0817], ["F", "4i", 0.0825, 0, 0.6468], ["F", "4i", 0.309, 0, 0.4649], ["F", "4i", 0.478, 0, 0.7494]], "relaxed_in": "r²SCAN+rVV10", "starting_structure": "a calculated one from the Alexandria database"}, "ground_state": {"method": "r²SCAN+rVV10", "program": "dft", "energy_above_hull_meV_per_atom": 15, "magnetic_order": "none"}, "notes_on_the_results": {"notes": ["We haven't compared a gradient at Hg1 and Hg2 with measurement, so the known error doesn't cover it.", "Where the asymmetry is near 1, Vzz's sign and axis say little.", "The remaining notes are on the crystal's structure and ground state.", "The crystal's relaxation began in space group P-1 with 12 atoms in the primitive cell, and ended within 0.03 Å of the higher symmetry of space group C2/m."]}, "run_times": {"this_property": ["r²SCAN+rVV10 single point with electric field gradients (12 atoms, 180 k-points): 35 s on 4 vCPUs (Intel Xeon)."]}}